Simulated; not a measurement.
{"subject": "A step of wet etching: the Si–H bond of SiH₃–H, attacked in water by H₂O₂ with HF, as an oxidant, with 3 further water molecules", "context": "The molecule can be a dissolved product of etching. The etchant is met in mixtures of HF and H₂O₂. Clusters and etchants are crossed systematically, so this needn't be a workable etch, and one step's rate isn't a film's etch rate.", "cluster_smiles": "[SiH3:1][H:2]", "etchant_smiles": "[OH:3][OH:4].F", "numbered_atoms": "1 is the centre, 2 leaves it, and 3 or an atom like it attacks, and parts from 4. Protons on N, O, S and halogens are free to move, so the names are of the starting forms.", "total_charge": 0, "method": {"search": "A learned potential (OrbMol-v2), with a correction for the solvent that we fitted to DFT, searched at random for the complexes, intermediates and saddles, with protons passing directly or by way of the other molecules. It kept only paths on which the named etchant breaks the named bond, though a water may bind the centre too, and which leave the cluster's other bonds whole. So an attack by another of the molecules, on another bond or on a capping group may be faster. Most of that search ran on a quicker network that we taught to copy the potential, which then refined the lowest. All structures are closed shells, so no path by way of radicals, or of the solid's own electrons and holes, was searched.", "structures_and_vibrations": "B3LYP-D4 in PySCF, in a C-PCM continuum of water with SMD's radii (but at least 2 Å for metals), then converged the lowest candidates, followed each saddle downhill to both its ends by relaxations in short steps, and gave the vibrations, by differences of its forces. Its basis is def2-SVP on H to F, and def2-TZVP on heavier atoms without the main groups' f functions, with diffuse functions on N, chalcogens and halogens. Every structure, vibration and energy here is from DFT or beyond. ", "energies": "Final energies are single points by PySCF, in the def2-TZVPD basis with density fitting, in SMD's continuum of water at 25 °C, with SMD18's radii for Br and I and at least 2 Å for each metal. Elements past Kr have def2's scalar-relativistic core potentials, and there is no other relativity, no spin–orbit coupling and no counterpoise correction. The second continuum is C-PCM, with 1.2 times the van der Waals radii (1.32 Å for H, and at least 2.4 Å for metals) and no surface tensions. The values in a vacuum are on the same structures. There most ions with two or more negative charges don't bind their last electrons, which only the basis holds in. CCSD(T) is a composite estimate of its basis limit in a vacuum, with ωB97M-V's solvation energy added: Hartree–Fock in quadruple zeta, MP2's correlation extrapolated from triple and quadruple zeta (both by PySCF), and Psi4's DLPNO-CCSD(T) less its local MP2 in triple zeta, with its normal cut-offs, but for a tight one on pairs and looser ones on triples. The bases are jun-cc-pV(n+d)Z for H, B to F and Al to Cl, cc-pwCVnZ for the d block, and aug-cc-pwCVnZ less its highest diffuse shell for the heavier p block, with core potentials from Cu on. The d block's outer cores and the heavier p block's d shells are correlated, and other cores are frozen. On 14 small reactions of ours, the local approximation was 0.014 eV (0.6% of their mean size) from canonical CCSD(T) on average, and at most 0.04 eV (3%), and bound every complex a little too weakly.", "charges_and_bond_orders": "Charges, Wiberg's bond orders (both in intrinsic atomic orbitals) and frontier levels are ωB97M-V's in SMD. Atoms are numbered by their lines in that point's own structure, and angles are in degrees.", "free_energies": "A free energy adds to each method's energy the zero-point and thermal terms of a rigid rotor and harmonic oscillator, with Grimme's free-rotor entropy for soft modes, at 1 mol/L. Each state is the lowest arrangement that was found for it, with no symmetry number or entropy of conformers, so values are for one bond. Changes of conformer and of hydrogen bonds, the moves of protons away from an intermediate's centre or within the reactants' and products' complexes, and a metal's uptake of water are all taken to be fast.", "barriers_and_rates": "The barrier is the largest rise in free energy along the path, from the separate reactants, their complex, or any intermediate that is reached before that rise's top. B3LYP-D4, with estimated thermal terms, judges which minima off the path are so reached. But where such a minimum seemed deep enough to raise the barrier, and its way in lay within about 30 kJ/mol of that top, ωB97M-V at 25 °C settles it for all methods. Every method's barrier is along the path that is lowest by ωB97M-V, which needn't be its own lowest. Rates are Eyring's, with no tunnelling or recrossing. The continuum is that of pure water at 25 °C at every temperature, which is a rough stand-in for a hot or concentrated bath, and its own entropy is counted in the energy. Bringing molecules together costs a gas's entropy here, so a barrier from the separate reactants probably grows too fast with temperature, by roughly 15 kJ/mol in 100 K, and these rates give no reliable activation energy."}, "known_errors": "These calculations missed their check against measurements, in every method. On 31 measured rates of molecules in water, ωB97M-V's barriers are 13 kJ/mol (17%) off on average, which is over a hundredfold in rate. It orders 49 of 53 clearly different pairs of molecules' rates rightly, but its differences are about as far off as the measured ones are large. Against 19 etch rates of Si, Ge and their compounds, each taken as one site's barrier, it's 27 kJ/mol (30%) off, and orders only 16 of 21 clear pairs rightly, so it doesn't predict selectivities. Its 22 activation energies are 30 kJ/mol (51%) too low on average. No molecule tested an oxidation, fluoride's attack on Si, or any bond of Si or Ge but Si–O, and nothing tested HfO₂, ZrO₂, a low-k film or any III–V compound but AlN. For Si–Si and Si–H bonds, ωB97M-V's barriers are 4 kJ/mol (5%) off on average against five etch rates of silicon, in baths with no oxidant. In our oxidations by peroxides, ωB97M-V is on average 14 kJ/mol (about 12% of the barrier) above CCSD(T) at 100 highest saddles whose O–O is over 1.7 Å, by up to 49, but on average level with it at 292 shorter ones. So a barrier with a long O–O is probably too high, and its choice between two mechanisms with unlike O–O lengths is unreliable. The products' complex is the lowest oxidised form that was found, which may lie further steps beyond the last saddle. In our own tests, three new searches in place of the one, with an earlier and less thorough way of following them up, moved 102 barriers by 4 kJ/mol (6%) on average, 13 of them by over 10, and by at most 26. Converging and vibrating the structures again in a triple-zeta basis on every atom moved 21 smaller cases' barriers by 1.2 kJ/mol (1.4%) on average, and by at most 4. The forces leave out the grid's response. Adding it, on a finer grid, moved 34 structures' free energies by 0.3 kJ/mol on average (0.4% of a typical barrier), and by at most 3.", "separate_reactants": {"about": "The zero of every level is the cluster alone at 1 mol/L, and the etchant together with its waters at 1 mol/L, each in the continuum. That leaves out the coming together of HF and H₂O₂ from a dilute bath, whose free energy is +10 kJ/mol by ωB97M-V at 1 mol/L, from three waters round each.", "cluster": {"centre": "Si1", "centre's_charge": 0.59, "centre's_neighbours": [{"atoms": "Si1–H2", "group": "H, which leaves", "length_ang": 1.484, "bond_order": 0.97, "charge": -0.15}, {"atoms": "Si1–H3", "group": "H", "length_ang": 1.484, "bond_order": 0.97, "charge": -0.15, "angle_from_the_leaving_atom": 109}, {"atoms": "Si1–H4", "group": "H", "length_ang": 1.484, "bond_order": 0.97, "charge": -0.15, "angle_from_the_leaving_atom": 109}, {"atoms": "Si1–H5", "group": "H", "length_ang": 1.484, "bond_order": 0.97, "charge": -0.15, "angle_from_the_leaving_atom": 109}], "highest_filled_eV": -12.002, "lowest_empty_eV": 1.336}, "etchant_with_its_waters": {"molecules": "H₂O₂ + HF + 3 H₂O", "highest_filled_eV": -10.851}}, "mechanism": "oxidation in one step", "lowest_path_found": [{"point": "the reactants' complex", "molecules": "H₂O₂ + SiH₄ + HF + 3 H₂O", "free_energy_at_25_C_kJ_per_mol": {"ωB97M-V": 24.7, "PBE0-D3(BJ)": 23.9, "r²SCAN-D4": 24.9, "LC-ωPBE-D3(BJ)": 24.6, "CCSD(T)": 25.0, "ωB97M-V in C-PCM": 30.4}, "energy_without_thermal_terms_by_ωB97M-V_kJ_per_mol": -9.8, "centre": "Si1", "centre's_charge": 0.57, "centre's_neighbours": [{"atoms": "Si1–H2", "group": "H, which leaves", "length_ang": 1.483, "bond_order": 0.97, "charge": -0.14}, {"atoms": "Si1–H9", "group": "H", "length_ang": 1.484, "bond_order": 0.96, "charge": -0.15, "angle_from_the_leaving_atom": 110}, {"atoms": "Si1–H10", "group": "H", "length_ang": 1.485, "bond_order": 0.96, "charge": -0.14, "angle_from_the_leaving_atom": 109}, {"atoms": "Si1–H11", "group": "H", "length_ang": 1.483, "bond_order": 0.96, "charge": -0.15, "angle_from_the_leaving_atom": 110}], "imaginary_modes_counted_as_real_per_cm": ["15i"]}, {"point": "saddle 1", "what": "Between the two ends of its descents, Si1–O3 forms, H2–O3 forms, Si1–H2 breaks, O3–O4 breaks, H12 moves from O8 to O4, H15 moves from O3 to O6, H16 moves from O6 to F5 and H20 moves from F5 to O8.", "unstable_mode_per_cm": "654i", "that_mode_mostly_changes": ["H2–O3", "O3–O4"], "free_energy_at_25_C_kJ_per_mol": {"ωB97M-V": 139.8, "PBE0-D3(BJ)": 125.6, "r²SCAN-D4": 98.9, "LC-ωPBE-D3(BJ)": 157.1, "CCSD(T)": 142.1, "ωB97M-V in C-PCM": 143.6}, "energy_without_thermal_terms_by_ωB97M-V_kJ_per_mol": 98.6, "centre": "Si1", "centre's_charge": 0.74, "centre's_neighbours": [{"atoms": "Si1–H2", "group": "H, which leaves", "length_ang": 1.555, "bond_order": 0.69, "charge": -0.14}, {"atoms": "Si1–O3", "group": "O(O)", "length_ang": 1.87, "bond_order": 0.4, "charge": -0.53, "hydrogen_bonds_accepted": 1, "angle_from_the_leaving_atom": 62}, {"atoms": "Si1–H9", "group": "H", "length_ang": 1.491, "bond_order": 0.92, "charge": -0.2, "angle_from_the_leaving_atom": 121}, {"atoms": "Si1–H10", "group": "H", "length_ang": 1.491, "bond_order": 0.92, "charge": -0.19, "angle_from_the_leaving_atom": 122}, {"atoms": "Si1–H11", "group": "H", "length_ang": 1.529, "bond_order": 0.83, "charge": -0.24, "angle_from_the_leaving_atom": 93}], "other_changing_bonds": [{"atoms": "H2–O3", "length_ang": 1.776, "bond_order": 0.17}, {"atoms": "O3–O4", "length_ang": 1.651, "bond_order": 0.73}, {"atoms": "O4–H12", "length_ang": 1.032, "bond_order": 0.64}, {"atoms": "F5–H16", "length_ang": 1.045, "bond_order": 0.51}, {"atoms": "O6–H16", "length_ang": 1.348, "bond_order": 0.31}, {"atoms": "O8–H12", "length_ang": 1.528, "bond_order": 0.19}]}, {"point": "the products' complex", "molecules": "SiH₄O + HF + 4 H₂O", "free_energy_at_25_C_kJ_per_mol": {"ωB97M-V": -402.7, "PBE0-D3(BJ)": -401.6, "r²SCAN-D4": -402.6, "LC-ωPBE-D3(BJ)": -404.5, "CCSD(T)": -412.8, "ωB97M-V in C-PCM": -402.9}, "energy_without_thermal_terms_by_ωB97M-V_kJ_per_mol": -449.4, "centre": "Si1", "centre's_charge": 1.03, "centre's_neighbours": [{"atoms": "Si1–H2", "group": "H(O), which leaves", "length_ang": 2.307, "bond_order": 0, "charge": 0.39}, {"atoms": "Si1–O3", "group": "OH", "length_ang": 1.659, "bond_order": 0.75, "charge": -0.91, "hydrogen_bonds_accepted": 1}, {"atoms": "Si1–H9", "group": "H", "length_ang": 1.484, "bond_order": 0.92, "charge": -0.18}, {"atoms": "Si1–H10", "group": "H", "length_ang": 1.48, "bond_order": 0.93, "charge": -0.17}, {"atoms": "Si1–H11", "group": "H", "length_ang": 1.484, "bond_order": 0.9, "charge": -0.19}]}], "barrier": {"at_25_C_kJ_per_mol": {"ωB97M-V": 139.8, "PBE0-D3(BJ)": 125.6, "r²SCAN-D4": 98.9, "LC-ωPBE-D3(BJ)": 157.1, "CCSD(T)": 142.1, "ωB97M-V in C-PCM": 143.6}, "range_over_the_methods_kJ_per_mol": 58.2, "that_range_as_percent_of_ωB97M-V's_barrier": 42, "by_ωB97M-V_it_runs": "from the separate reactants to saddle 1", "its_parts_by_ωB97M-V_kJ_per_mol": {"energy_in_a_vacuum": 124.1, "the_continuum": -25.6, "zero_point_energy": 1.0, "thermal_enthalpy": -1.3, "minus_T_times_entropy": 41.5}, "the_same_rise_by_the_structures'_B3LYP-D4_kJ_per_mol": 130.5}, "rates": [{"celsius": 25, "barrier_by_ωB97M-V_kJ_per_mol": 139.8, "log10_of_the_rate_per_second_with_1_mol_per_L_of_etchant_with_its_parts_together": {"ωB97M-V": -11.7, "PBE0-D3(BJ)": -9.2, "r²SCAN-D4": -4.5, "LC-ωPBE-D3(BJ)": -14.7, "CCSD(T)": -12.1, "ωB97M-V in C-PCM": -12.4}}, {"celsius": 80, "barrier_by_ωB97M-V_kJ_per_mol": 147.7, "log10_of_the_rate_per_second_with_1_mol_per_L_of_etchant_with_its_parts_together": {"ωB97M-V": -9.0, "PBE0-D3(BJ)": -6.9, "r²SCAN-D4": -2.9, "LC-ωPBE-D3(BJ)": -11.5, "CCSD(T)": -9.3, "ωB97M-V in C-PCM": -9.5}}], "another_path": {"mechanism": "oxidation in several steps", "points": ["the reactants' complex", {"point": "saddle 2", "what": "Between the two ends of its descents, Si1–O4 forms, H15 moves from O7 to O6, H17 moves from O4 to O7 and H20 moves from O6 to O8.", "unstable_mode_per_cm": "49i", "that_mode_mostly_changes": ["Si1–O4"], "free_energy_at_25_C_kJ_per_mol": {"ωB97M-V": 112.6, "PBE0-D3(BJ)": 104.5, "r²SCAN-D4": 99.4, "LC-ωPBE-D3(BJ)": 110.7, "CCSD(T)": 123.5, "ωB97M-V in C-PCM": 120.2}, "energy_without_thermal_terms_by_ωB97M-V_kJ_per_mol": 74.1, "centre": "Si1", "centre's_charge": 0.62, "centre's_neighbours": [{"atoms": "Si1–H2", "group": "H, which leaves", "length_ang": 1.489, "bond_order": 0.93, "charge": -0.18}, {"atoms": "Si1–O4", "group": "O(O)", "length_ang": 2.227, "bond_order": 0.2, "charge": -0.55, "hydrogen_bonds_accepted": 1, "angle_from_the_leaving_atom": 81}, {"atoms": "Si1–H9", "group": "H", "length_ang": 1.489, "bond_order": 0.92, "charge": -0.18, "angle_from_the_leaving_atom": 118}, {"atoms": "Si1–H10", "group": "H", "length_ang": 1.485, "bond_order": 0.94, "charge": -0.17, "angle_from_the_leaving_atom": 115}, {"atoms": "Si1–H11", "group": "H", "length_ang": 1.524, "bond_order": 0.86, "charge": -0.24, "angle_from_the_leaving_atom": 100}], "other_changing_bonds": [{"atoms": "O4–H17", "length_ang": 1.476, "bond_order": 0.23}, {"atoms": "O6–H20", "length_ang": 1.411, "bond_order": 0.26}, {"atoms": "O7–H17", "length_ang": 1.05, "bond_order": 0.62}, {"atoms": "O8–H20", "length_ang": 1.072, "bond_order": 0.57}]}, {"point": "intermediate 1", "what": "an adduct", "molecules": "SiH₅O₂⁻ + HF + H₃O⁺ + 2 H₂O", "free_energy_at_25_C_kJ_per_mol": {"ωB97M-V": 111.0, "PBE0-D3(BJ)": 103.2, "r²SCAN-D4": 98.2, "LC-ωPBE-D3(BJ)": 109.7, "CCSD(T)": 121.3, "ωB97M-V in C-PCM": 119.1}, "energy_without_thermal_terms_by_ωB97M-V_kJ_per_mol": 71.8, "centre": "Si1", "centre's_charge": 0.63, "centre's_neighbours": [{"atoms": "Si1–H2", "group": "H, which leaves", "length_ang": 1.494, "bond_order": 0.91, "charge": -0.19}, {"atoms": "Si1–O4", "group": "O(O)", "length_ang": 2.109, "bond_order": 0.25, "charge": -0.54, "hydrogen_bonds_accepted": 1, "angle_from_the_leaving_atom": 77}, {"atoms": "Si1–H9", "group": "H", "length_ang": 1.489, "bond_order": 0.93, "charge": -0.18, "angle_from_the_leaving_atom": 119}, {"atoms": "Si1–H10", "group": "H", "length_ang": 1.493, "bond_order": 0.92, "charge": -0.19, "angle_from_the_leaving_atom": 120}, {"atoms": "Si1–H11", "group": "H", "length_ang": 1.535, "bond_order": 0.84, "charge": -0.26, "angle_from_the_leaving_atom": 98}]}, {"point": "saddle 3", "what": "Between the two ends of its descents, H2–O3 forms, Si1–H2 breaks and O3–O4 breaks.", "unstable_mode_per_cm": "648i", "that_mode_mostly_changes": ["H2–O3", "O3–O4"], "free_energy_at_25_C_kJ_per_mol": {"ωB97M-V": 140.0, "PBE0-D3(BJ)": 127.5, "r²SCAN-D4": 104.1, "LC-ωPBE-D3(BJ)": 156.8, "CCSD(T)": 142.2, "ωB97M-V in C-PCM": 142.9}, "energy_without_thermal_terms_by_ωB97M-V_kJ_per_mol": 105.9, "centre": "Si1", "centre's_charge": 0.75, "centre's_neighbours": [{"atoms": "Si1–H2", "group": "H, which leaves", "length_ang": 1.558, "bond_order": 0.69, "charge": -0.15}, {"atoms": "Si1–O3", "group": "O(O)", "length_ang": 1.84, "bond_order": 0.42, "charge": -0.56, "hydrogen_bonds_accepted": 0, "angle_from_the_leaving_atom": 63}, {"atoms": "Si1–H9", "group": "H", "length_ang": 1.494, "bond_order": 0.91, "charge": -0.2, "angle_from_the_leaving_atom": 122}, {"atoms": "Si1–H10", "group": "H", "length_ang": 1.494, "bond_order": 0.91, "charge": -0.2, "angle_from_the_leaving_atom": 122}, {"atoms": "Si1–H11", "group": "H", "length_ang": 1.535, "bond_order": 0.82, "charge": -0.26, "angle_from_the_leaving_atom": 93}], "other_changing_bonds": [{"atoms": "H2–O3", "length_ang": 1.785, "bond_order": 0.17}, {"atoms": "O3–O4", "length_ang": 1.646, "bond_order": 0.73}], "other_imaginary_modes_counted_as_real_per_cm": ["16i"]}, "the products' complex"], "barrier_at_25_C_kJ_per_mol": {"ωB97M-V": 140.0, "PBE0-D3(BJ)": 127.5, "r²SCAN-D4": 104.1, "LC-ωPBE-D3(BJ)": 156.8, "CCSD(T)": 142.2, "ωB97M-V in C-PCM": 142.9}}, "net_reaction": {"about": "That bond's reaction with the neutral reagent, between separate molecules in the continuum with no explicit water, each at 1 mol/L but for water, which is pure. The path's own products may differ from these, as by taking up water. Against eight measured equilibria, ωB97M-V's net reactions are 28 kJ/mol (109%) too favourable for the four in which HF replaces a borate's OH, and 6 (47%) off on average for the rest.", "smiles": "OO + [SiH4] >> O + O[SiH3]", "free_energy_at_25_C_kJ_per_mol": {"ωB97M-V": -412.6, "PBE0-D3(BJ)": -406.2, "r²SCAN-D4": -408.1, "LC-ωPBE-D3(BJ)": -413.0, "CCSD(T)": -425.0, "ωB97M-V in C-PCM": -410.1}, "energy_without_thermal_terms_by_ωB97M-V_kJ_per_mol": -430.5}, "starts_in_the_search": 7490, "series": ["Si–H, with H or SiH₃ on the centre, in which what changes is the number of SiH₃ groups on the centre", "Si–H, with H or GeH₃ on the centre, in which what changes is the number of GeH₃ groups on the centre", "Si–H, with H or OH on the centre, in which what changes is the number of OH groups on the centre", "Si–H, with H or F on the centre, in which what changes is the number of F groups on the centre", "Si–H, with H or NH₂ on the centre, in which what changes is the number of NH₂ groups on the centre", "Si–H, with H or CH₃ on the centre, in which what changes is the number of CH₃ groups on the centre", "SiH₃–H with each etchant"], "structures_ang": {"the separate cluster": ["Si 0.000 0.000 0.000", "H 0.096 1.354 0.601", "H 1.251 -0.303 -0.740", "H -0.196 -1.005 1.074", "H -1.151 -0.045 -0.936"], "the reactants' complex": ["Si -2.390 -1.450 -0.052", "H -3.170 -0.299 0.464", "O -0.731 1.779 -0.254", "O 0.490 1.947 -1.004", "F 2.361 -1.376 -0.516", "O 0.071 0.776 2.225", "O 0.709 -0.288 -2.464", "O 2.330 0.709 0.689", "H -2.116 -1.262 -1.498", "H -3.172 -2.698 0.137", "H -1.108 -1.558 0.687", "H -0.425 1.424 0.617", "H 0.500 1.137 -1.593", "H 2.364 -0.500 0.029", "H -0.365 -0.050 2.489", "H -0.015 1.369 2.989", "H 1.253 -0.823 -1.848", "H -0.122 -0.779 -2.561", "H 1.872 1.306 0.051", "H 1.663 0.635 1.413"], "saddle 1": ["Si -0.334 -2.379 1.524", "H 0.750 -2.626 0.436", "O 0.473 -0.895 0.721", "O 0.034 0.635 1.158", "F 1.752 1.236 -2.412", "O 0.031 -0.345 -1.901", "O -1.967 1.038 -0.531", "O 2.025 1.931 0.205", "H -1.722 -1.986 1.145", "H 0.023 -1.965 2.911", "H -0.562 -3.871 1.767", "H 0.826 1.183 0.784", "H -0.784 0.167 -1.706", "H 1.946 2.890 0.324", "H 0.272 -0.697 -1.003", "H 0.994 0.544 -2.216", "H -2.791 0.575 -0.308", "H -0.752 0.819 0.552", "H -2.222 1.963 -0.682", "H 2.007 1.783 -0.768"], "the products' complex": ["Si 0.675 1.162 -2.221", "H 1.266 0.731 -0.032", "O 1.435 0.404 -0.956", "O 0.645 -2.078 -0.022", "F 1.178 -1.634 2.263", "O -1.806 1.010 0.777", "O 0.838 0.992 1.601", "O -1.977 -1.552 -0.164", "H 0.726 2.636 -2.051", "H 1.402 0.763 -3.447", "H -0.743 0.737 -2.329", "H 1.020 -1.293 -0.489", "H -0.344 -1.954 -0.107", "H 0.942 -1.865 1.263", "H -2.402 1.189 1.520", "H -0.898 1.074 1.153", "H 1.287 1.669 2.131", "H 1.025 0.129 2.033", "H -2.290 -1.507 -1.081", "H -1.978 -0.614 0.157"], "saddle 2": ["Si 0.846 -0.119 2.914", "H 1.024 -1.379 2.139", "O -1.285 -0.596 0.771", "O -0.314 0.438 1.097", "F 1.969 -1.914 -1.275", "O -0.545 0.921 -2.805", "O 1.246 0.390 -0.887", "O -2.415 0.139 -1.374", "H 1.526 1.112 2.427", "H -0.471 0.037 3.582", "H 1.719 -0.438 4.121", "H -1.959 -0.200 -0.502", "H -0.748 -1.404 0.656", "H 1.688 -0.967 -1.106", "H 0.217 0.818 -2.171", "H -0.608 1.870 -3.000", "H 0.620 0.439 -0.046", "H 1.993 0.984 -0.717", "H -2.859 -0.619 -1.794", "H -1.643 0.489 -2.031"], "intermediate 1": ["Si 0.788 -0.063 2.869", "H 1.600 1.069 2.331", "O -1.270 -0.553 0.788", "O -0.191 0.384 1.056", "F 1.749 -2.294 -1.290", "O -0.507 0.762 -2.857", "O 1.307 0.099 -0.987", "O -2.403 0.230 -1.346", "H -0.527 0.229 3.503", "H 0.936 -1.423 2.272", "H 1.596 -0.307 4.152", "H -2.925 1.025 -1.138", "H -0.819 -1.409 0.648", "H 1.586 -1.317 -1.158", "H 0.265 0.596 -2.249", "H -0.462 1.701 -3.099", "H 0.734 0.246 -0.135", "H 2.119 0.615 -0.870", "H -1.956 -0.095 -0.467", "H -1.619 0.505 -2.024"], "saddle 3": ["Si -1.093 -2.601 1.473", "H -1.044 -1.363 2.418", "O -0.549 -1.004 0.741", "O -0.148 -0.969 -0.855", "F -0.872 2.997 -0.282", "O 1.192 2.324 0.770", "O -1.776 0.837 -1.659", "O 2.207 0.191 -0.610", "H 0.136 -3.359 1.089", "H -2.218 -2.822 0.515", "H -1.577 -3.533 2.593", "H 0.766 -0.549 -0.807", "H 1.617 1.580 0.273", "H 2.847 -0.347 -0.113", "H 1.841 3.046 0.779", "H 0.013 2.723 0.155", "H -1.497 1.670 -1.216", "H -0.790 -0.246 -1.209", "H -1.707 1.013 -2.610", "H 2.651 0.412 -1.445"]}, "run_times": ["search by a learned potential (OrbMol-v2) plus a model of solvation, 2 runs (15 to 20 atoms): 381 to 1,335 s each on 16 vCPUs (AMD EPYC).", "convergence of saddles, with the descents to their ends, by B3LYP-D4 in C-PCM water, in PySCF, 3 runs (20 atoms): 376 to 569 s each on 4 vCPUs (AMD EPYC, Intel Xeon).", "relaxation of the lowest candidates by B3LYP-D4 in C-PCM water, in PySCF, 8 runs (3 to 20 atoms): 15 to 702 s each on 4 vCPUs (AMD EPYC, Intel Xeon).", "vibrations by B3LYP-D4 in C-PCM water, in PySCF, 6 runs (20 atoms): 203 to 356 s each on 16 vCPUs (AMD EPYC).", "search by a learned potential (OrbMol-v2) plus a model of solvation, 4 runs (3 to 6 atoms): 10 to 60 s each on 4 vCPUs (AMD EPYC).", "vibrations by B3LYP-D4 in C-PCM water, in PySCF, 5 runs (3 to 15 atoms): 7 to 336 s each on 4 vCPUs (AMD EPYC).", "def2-TZVPD single points in PySCF, in four functionals in SMD water, and in ωB97M-V also in C-PCM and a vacuum, 11 runs (3 to 20 atoms): 18 to 349 s each on 4 vCPUs (AMD EPYC, Intel Xeon)."]}